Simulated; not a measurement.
{"formula": "Ag8SnSe6", "space_group": "Pmn2_1", "property": "each d shell's own U and V, and the gap and moments with them", "method": {"name": "linear response for U and V in r²SCAN, starting from the crystal as relaxed in r²SCAN", "program": "dft", "settings": {"element": "Ag"}, "run_in": "r²SCAN+U+V", "as_run": ["Linear response in the DFT code, in r²SCAN, gives this crystal no U. Ag has a full d shell, with every orbital at least 97% filled, and a full shell barely responds to a shift of its levels, so that a U from it would mean nothing."], "in_general": "U, the repulsion within a d shell, and V, that with the ligands' p shells, come from their occupations' response to shifted levels, self-consistently in r²SCAN, on the ground state's structure and magnetic order. A U belongs to its functional and orbitals, here the 2+ ions'. Gaps missed measured ones by 0.4 eV on average in chlorides, bromides and chalcogenides, and 1 in oxides. MnF₂'s is over 3 eV too narrow. The DFT code calculates the states, their responses and each U and V. Our own scripts take means, gaps and orbitals' shares from its outputs, and the middle of any V that it gives only as a range."}, "structure": {"cell": {"a": 8.057, "b": 7.843, "c": 11.028}, "sites": [["Ag", "2a", 0, 0.1224, 0], ["Ag", "2a", 0, 0.2096, 0.4288], ["Ag", "4b", 0.2181, 0.6663, 0.0978], ["Ag", "4b", 0.212, 0.612, 0.8244], ["Ag", "4b", 0.1921, 0.0338, 0.2226], ["Sn", "2a", 0, 0.7486, 0.475], ["Se", "2a", 0, 0.3128, 0.2031], ["Se", "2a", 0, 0.5007, 0.6225], ["Se", "2a", 0, 0.7915, 0.9561], ["Se", "2a", 0, 1.0051, 0.613], ["Se", "4b", 0.2405, 0.2538, 0.8479]], "relaxed_in": "r²SCAN", "starting_structure": "a measured one from the Crystallography Open Database"}, "values": {"mean_U_by_linear_response_in_r²SCAN_in_eV": null, "mean_V_to_the_ligands_by_linear_response_in_r²SCAN_in_eV": null, "band_gap_by_r²SCAN+U+V_in_eV": null, "band_gap_by_r²SCAN+U_with_its_own_U_and_no_V_in_eV": null, "largest_moment_of_an_atom_by_r²SCAN+U+V_in_μB": null}, "notes_on_the_results": {"notes": ["Linear response in the DFT code, in r²SCAN, gives this crystal no U. Ag has a full d shell, with every orbital at least 97% filled, and a full shell barely responds to a shift of its levels, so that a U from it would mean nothing."]}, "run_times": {"this_calculation": ["r²SCAN+U+V ground state (30 atoms, 4 k-points): 20 s on 60 vCPUs (AMD EPYC)."]}}